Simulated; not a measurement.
{"formula": "HfGeTe4", "space_group": "Cmc2_1", "property": "Seebeck coefficient against doping and temperature", "of": {"carriers": "holes"}, "method": {"name": "Boltzmann equation at a constant relaxation time, on r²SCAN's bands with spin–orbit coupling and without rVV10", "program": "The DFT code and BoltzTraP2 26.3.1", "known_error": "In our tests on 18 doped crystals with gaps under 1 eV in r²SCAN, it missed 76 measured coefficients by 24 μV/K in the median, and nine in ten by under 100. Our checks add no k-points between the lines that a note describes, so a value can occasionally be off by several times what they show, above all where many bands cross near an edge, as in a supercell."}, "notes": ["Each mass is that of one parabolic band with as many holes and the same conductivity or Seebeck coefficient. Those are of the holes alone, and count the undoped crystal's own among them.", "The values without an axis are for grains of all orientations side by side.", "While one sign of carrier conducts, the coefficient depends on how the relaxation time changes with energy, and not on its length. The second set of values has scattering in proportion to the density of states, which in doped crystals missed measurements by more, nearly always falling short, and sometimes had the wrong sign.", "Doping only moves the Fermi level in the static crystal's bands, which is crude at 10²¹ per cm³. Phonon drag and polarons are left out, and whether the crystal can be so doped or so heated isn't calculated.", "The remaining notes are on the crystal's structure and ground state.", "With spin–orbit coupling a gap in r²SCAN+rVV10 is usually too narrow, so it needn't be nearer the real one than the gap without."], "caution": "Some of these results are doubtful; see the notes after them.", "values": {"net_doping_per_cm3": [1e+18, 1e+19, 1e+20, 1e+21], "seebeck_coefficient_microvolt_per_K": {"300 K": [370, 187, 70, 36], "600 K": [213, 290, 145, 63], "900 K": [19, 182, 204, 87]}, "seebeck_coefficient_with_scattering_by_density_of_states_microvolt_per_K": {"300 K": [307, 124, 17, 7], "600 K": [291, 208, 54, 10], "900 K": [152, 193, 98, 15]}, "seebeck_coefficient_by_axis_microvolt_per_K": {"a": {"300 K": [374, 192, 89, 52], "600 K": [127, 320, 188, 89], "900 K": [-32, 172, 256, 117]}, "b": {"300 K": [380, 196, 71, 22], "600 K": [222, 290, 131, 33], "900 K": [36, 182, 177, 48]}, "c": {"300 K": [364, 180, 58, 6], "600 K": [273, 272, 117, 14], "900 K": [69, 192, 161, 28]}}, "conductivity_over_relaxation_time_1e18_per_ohm_m_s": {"300 K": [0.068, 0.63, 4.5, 27], "600 K": [0.096, 0.5, 4.0, 25], "900 K": [0.54, 0.67, 3.5, 23]}, "conductivity_over_relaxation_time_by_axis_1e18_per_ohm_m_s": {"a": {"300 K": [0.053, 0.5, 4.0, 48], "600 K": [0.096, 0.45, 4.2, 47], "900 K": [0.69, 0.79, 4.3, 44]}, "b": {"300 K": [0.043, 0.41, 3.2, 12], "600 K": [0.063, 0.34, 2.7, 11], "900 K": [0.33, 0.42, 2.2, 9.8]}, "c": {"300 K": [0.11, 1.0, 6.2, 20], "600 K": [0.13, 0.72, 5.2, 17], "900 K": [0.6, 0.8, 4.1, 15]}}, "undoped_seebeck_coefficient_microvolt_per_K": {"300 K": 10, "600 K": -17, "900 K": -5}, "undoped_seebeck_coefficient_with_scattering_by_density_of_states_microvolt_per_K": {"300 K": 372, "600 K": 208, "900 K": 142}, "undoped_seebeck_coefficient_by_axis_microvolt_per_K": {"a": {"300 K": -210, "600 K": -146, "900 K": -60}, "b": {"300 K": -53, "600 K": -3, "900 K": 13}, "c": {"300 K": 210, "600 K": 94, "900 K": 48}}, "undoped_conductivity_over_relaxation_time_1e18_per_ohm_m_s": {"300 K": 0.00057, "600 K": 0.08, "900 K": 0.54}, "undoped_conductivity_over_relaxation_time_by_axis_1e18_per_ohm_m_s": {"a": {"300 K": 0.00058, "600 K": 0.09, "900 K": 0.69}, "b": {"300 K": 0.00039, "600 K": 0.052, "900 K": 0.33}, "c": {"300 K": 0.00075, "600 K": 0.097, "900 K": 0.59}}, "undoped_carriers_of_each_sign_per_cm3": {"300 K": 4500000000000000.0, "600 K": 8.2e+17, "900 K": 7.3e+18}, "fermi_level_below_the_valence_band_top_eV": {"300 K": [-0.05, 0.02, 0.15, 0.4], "600 K": [-0.14, -0.04, 0.12, 0.38], "900 K": [-0.15, -0.11, 0.07, 0.36]}, "conductivity_mass_in_electron_masses": {"300 K": [0.41, 0.44, 0.63, 1.1], "600 K": [0.55, 0.57, 0.7, 1.1], "900 K": [0.71, 0.71, 0.81, 1.2]}, "seebeck_mass_in_electron_masses": {"300 K": [0.38, 0.4, 0.52, 1.2], "600 K": [0.48, 0.5, 0.63, 1.1], "900 K": [0.63, 0.64, 0.74, 1.0]}, "highest_power_factor_over_relaxation_time_1e10_W_per_m_K2_s": {"300 K": 4.5, "600 K": 12, "900 K": 20}, "doping_at_that_power_factor_per_cm3": {"300 K": 6e+20, "600 K": 5e+20, "900 K": 5e+20}, "seebeck_coefficient_at_that_power_factor_microvolt_per_K": {"300 K": 50, "600 K": 88, "900 K": 122}, "with_a_coefficient_of_at_least_100_microvolt_per_K": {"highest_power_factor_over_relaxation_time_1e10_W_per_m_K2_s": {"300 K": 2.4, "600 K": 11}, "doping_at_that_power_factor_per_cm3": {"300 K": 3e+19, "600 K": 4e+20}, "seebeck_coefficient_at_that_power_factor_microvolt_per_K": {"300 K": 126, "600 K": 101}}, "gap_of_these_bands_eV": 0.4}, "structure": {"cell": {"a": 3.996, "b": 16.154, "c": 11.028}, "sites": [["Hf", "4a", 0, 0.1531, 0], ["Ge", "4a", 0, 0.2716, 0.1893], ["Te", "4a", 0, 0.1208, 0.7276], ["Te", "4a", 0, 0.2231, 0.4237], ["Te", "4a", 0, 0.3982, 0.6869], ["Te", "4a", 0, 0.4805, 0.4696]], "relaxed_in": "r²SCAN+rVV10", "starting_structure": "a measured one from the Crystallography Open Database"}, "ground_state": {"method": "r²SCAN+rVV10", "program": "dft", "energy_above_hull_meV_per_atom": 0, "magnetic_order": "none"}, "notes_on_the_results": {"notes": ["The undoped crystal's own electrons and holes change the coefficient by 10 μV/K or more up to 10¹⁸ per cm³ at 600 K and up to 10¹⁹ at 900 K, and the second set's often at heavier doping and lower temperature too. Those values hang on the gap, and on giving electrons and holes the same relaxation time. r²SCAN usually makes a gap too narrow. HSE06 gives these bands a gap of 0.64 eV.", "The bands have a gap of 0.40 eV, against a gap of 0.51 eV without spin–orbit coupling.", "Within 0.3 eV of their top, the valence bands have maxima at the zone-boundary point k = (0, 1, 0) (one valley) and at the zone-boundary point k = (0, 1, 0) (one valley, 0.28 eV lower). Here k is in the reciprocal axes of the conventional cell. Valleys with a barrier of under 15 meV between them count as one. Where two bands cross, the interpolation can make the crossing look like a valley.", "The sums count the calculated bands' states within 1.2 eV of the band edges, with BoltzTraP2's limit on the Fermi function's argument (fd._FD_XMAX) set to 60. For the second set, our script finds the mean squared velocity at each energy in bins of 0.005 meV, on up to eight randomly shifted k-meshes.", "BoltzTraP2 interpolated the bands from 429 k-points that symmetry leaves distinct, and misses further points near the edges by about 1 meV. The crystal's lattice planes lie up to 11.0 Å apart, so each k-point near a band edge was put on a line of 12 across the zone, at right angles to those planes. As a check, the sums were repeated with lines of half as many, and with a Fourier series that is smoother from one line to the next, each time with other random shifts. That changes the given tables of Seebeck coefficients and conductivities by 5% or less, with a coefficient's size taken as at least 86 μV/K and at most 500.", "The undoped values hang on the gap, and the coefficient above all on the assumption that electrons and holes have the same relaxation time. At 600 and 900 K the two sets disagree even in its sign, so the bands alone don't settle it. At 300 K they hold only for a perfect crystal, since a real one's defects can outnumber so few carriers.", "The highest power factor is sought among the dopings of 10¹⁷ to 10²¹ per cm³ that give the coefficient the carriers' own sign, and leave the Fermi level within 0.5 eV of the gap. At 300 and 600 K its coefficient is under 100 μV/K in size, so the carriers' own conduction of heat would leave a poor thermoelectric.", "The remaining notes are on the crystal's structure and ground state.", "In r²SCAN+rVV10, a gap as narrow as this crystal's is often half the real one, or less."]}, "run_times": {"this_property": ["r²SCAN single point, 2 runs (12 atoms): 15 s (24 k-points) and 18 s (120 k-points) on 4 vCPUs.", "r²SCAN single point with band energies, 2 runs (12 atoms, 81 k-points): 27 s (bands at 8 k-points) and 53 s (bands at 99 k-points) on 4 vCPUs.", "r²SCAN+SOC single point with band energies, 4 runs (12 atoms, 81 k-points): from 34 s (bands at 12 k-points) to 86 s (bands at 70 k-points) on 16 vCPUs (AMD EPYC), summing to 4.3 min.", "r²SCAN+SOC single point with band energies, 2 runs (12 atoms, 81 k-points): 3.2 min (bands at 141 k-points) and 5.6 min (bands at 140 k-points) on 16 vCPUs (Intel Xeon).", "BoltzTraP2, band interpolation and Boltzmann transport, 3 runs (12 atoms, 24 bands): from 25 s to 38 s (both of those: 429 irreducible k-points) on 4 vCPUs (Intel Xeon), summing to 99 s.", "BoltzTraP2, band interpolation and search for valleys (12 atoms, 24 bands, 154 irreducible k-points): 7 s on 4 vCPUs (Intel Xeon).", "Together these used 3.7 vCPU-hours."]}}